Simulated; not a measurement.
{"formula": "Zr2Si", "space_group": "I4/mcm", "property": "dilute substitutional solute", "of": {"solute": "Ga"}, "method": {"name": "r²SCAN supercell, relaxed in a fixed cell and corrected for its strain", "program": "dft", "known_error": "In pure non-magnetic metals, plain r²SCAN missed 22 measured heats of solution by 0.13 eV on average and up to 0.5, 32 changes of volume by 0.6 Å³ and up to 3.8, with transition metals' the worst, and 18 bindings with a vacancy by 0.07 eV and up to 0.2, and all three heats at saturation were 0.3 to 0.7 eV too high; no compound was checked."}, "notes": ["One atom of Ga took the place of one of Si or Zr in a supercell of 48 atoms that repeats every 10.6 Å, and the atoms were relaxed in the fixed cell. Each of two unlike sites was calculated."], "structure": {"cell": {"a": 6.628, "c": 5.298}, "sites": [["Zr", "8h", 0.1575, 0.6575, 0], ["Si", "4a", 0, 0, 0.25]], "relaxed_in": "r²SCAN", "starting_structure": "a measured one from the Crystallography Open Database"}, "values": {"replaces": "Si", "heat_of_solution_from_its_element_eV": -1.59, "chemical_potential_of_the_replaced_atom_for_that_heat_from_its_element_eV": -2.48, "heat_of_solution_at_saturation_eV": 0.0, "change_of_volume_Å3_per_solute_atom": 2.9, "strongest_binding_with_a_neighbouring_vacancy_that_is_not_rare_at_that_chemical_potential_eV": -0.05, "that_vacancy_is_of": "Si"}, "ground_state": {"method": "r²SCAN", "program": "dft", "energy_above_hull_meV_per_atom": 0, "magnetic_order": "none"}, "notes_on_the_results": {"notes": ["Its heat of solution on Si is −1.59 eV, counted from α-Ga (space group Cmce), so dissolving it gives off heat. That is for the growth of the host that favours the solute most, with a chemical potential, counted from the element at 0 K, of −2.48 eV for Si, in equilibrium with elemental Zr. The heat would be 1.40 eV on Zr, in the growth that favours each. So those differences needn't be site preferences. The Ga prefers the site of Si to that of Zr by 3.31 eV where the host is grown poorest in Si, and the site of Si to that of Zr by 2.35 eV where it is poorest in Zr. At saturation the heat on Si is 0.00 eV, with chemical potentials, counted from the elements at 0 K, of −1.31 eV for Ga and −2.20 eV for Si, in equilibrium with solid Zr₂Ga from the Materials Project. With little or no cost even then, it may dissolve far beyond the dilute limit, or form a compound that isn't listed.", "With the Ga on Si, relaxing moves the nearest atoms: 2 Si by 0.01 Å outwards; 8 Zr by 0.02 Å outwards. The Ga stays on the site, and as nearest neighbours has 2 Si at 2.66 Å and 8 Zr at 2.85 Å. By the cell's stress and the host's bulk modulus, each atom of Ga would swell the crystal by 2.9 Å³, or 15% of a mean atom's volume. This state has no moments, and no run started with one on the solute.", "On Zr the Ga would change the volume by −4.6 Å³, and has 7 Zr at 2.86 to 3.30 Å and 4 Si at 2.91 Å.", "Its binding energy with a vacancy of Si at 2.65 Å is −0.05 eV, so they repel. There the Ga, which is on Si, moves 0.02 Å away from the empty site. With other neighbours it is 0.12 eV for Zr at 2.83 Å. Each is counted from the solute and the vacancy in cells of their own, with every cell corrected for its strain. A lone vacancy takes 1.15 eV on Si and 4.51 eV on Zr, in the growth for which the heat of solution is given. A kind that takes over 0.3 eV more than the cheapest is rare, and its binding doesn't count.", "No site between the atoms was calculated. Each cell was relaxed again after the Ga, or a lone vacancy's neighbour, had been pushed 0.3 Å off its place, so that no symmetry could hold it. That gained no more than 0.02 eV. A lower form may still have been missed. Zero-point motion and the entropy of vibrations are left out."]}, "run_times": {"this_property": ["Choice of a supercell: 3 s on 16 vCPUs (AMD EPYC).", "r²SCAN single point, 3 runs (6 atoms, 1,536 k-points): 14 to 15 s each on 4 vCPUs (AMD EPYC), summing to 43 s.", "r²SCAN single point, 12 runs: from 36 s (47 atoms, 3×3×3 k-mesh, spin-polarised) to 8.8 min (47 atoms, 192 k-points, spin-polarised) on 16 vCPUs (AMD EPYC), summing to 24 min.", "r²SCAN relaxation in a fixed cell, 20 runs (3×3×3 k-mesh): from 19 s (48 atoms, 2 steps) to 2.6 min (47 atoms, spin-polarised, 6 steps) on 16 vCPUs (AMD EPYC), summing to 19 min.", "Together these used 11 vCPU-hours.", "Its runs, timed or not, include those on the perfect crystal, but not any shared ones behind its elements' energies and its competing phases."]}}